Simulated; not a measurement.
{"formula": "Ba4Y2Cu6NiO15", "space_group": "Cm", "property": "magnetic ground state among collinear orders", "method": {"name": "r²SCAN+U (U = 3 eV on Cu and 2.4 eV on Ni)", "program": "dft", "known_error": "On oxides and halides with a U in our tests, it told rightly whether a magnet has a net moment or is an antiferromagnet in 158 of 184, missed measured ordered moments by 0.3 μB on average, and gave an order to 10 of 11 that really have none. Its competing phases and elements may have used any of our builds. Put on one zero, their energies agreed within 0.13 meV per atom in nine of ten, but about one magnetic run in fifty ended in another state."}, "notes": ["The moments are spins alone, and a site's is that within a sphere whose radius is about 0.4 of its atom's shortest bond.", "A label such as Cu6 counts that element's sites, in the structure's order.", "Moments that are too large can reverse the polarisation's sign, as they do in iron.", "With a U, an order of the d orbitals can distort a crystal far more than it really does."], "caution": "Some of these results are doubtful; see the notes after them.", "values": {"magnetic_order": "ferrimagnetic", "kind_of_order_is_decided_in_this_method": false, "net_moment_μB_per_formula_unit": 0.23, "magnetisation_T": 0.007, "site_moments_μB": {"Cu6": -0.57, "Cu12": 0.57, "Cu5": -0.58, "Cu11": 0.58, "Cu4": 0.04, "Cu3": -0.57, "Cu9": 0.57, "Cu2": -0.58, "Cu8": 0.57, "Cu1": -0.17, "Cu7": -0.25, "Ni1": 1.63, "Ni2": -1.04, "O25": 0.08, "O8": -0.07, "O18": 0.06, "O2": 0.08, "O12": 0.08}, "spin_polarisation_at_fermi_level_percent": -3, "list_of_orders": [{"order": "spins opposed in none of the Cu–Cu pairs at 3.45 Å, all of the Cu–Ni pairs at 3.52 Å, all of the Cu–Cu pairs at 3.85 Å, all of the Ni–Ni pairs at 3.85 Å and all of the bridged Cu–Cu pairs at 3.88 Å (0.6 μB on only 2/3 of the Cu)", "energy_meV_per_magnetic_atom": -31}, {"order": "spins opposed in all of the Cu–Cu pairs at 3.45 Å, all of the Cu–Ni pairs at 3.52 Å, all of the Cu–Cu pairs at 3.85 Å, all of the Ni–Ni pairs at 3.85 Å and all of the bridged Cu–Cu pairs at 3.88 Å", "energy_meV_per_magnetic_atom": -30}, {"order": "spins opposed in half of the Cu–Cu pairs at 2.80 Å, none at 3.45 Å, all of the Cu–Ni pairs at 3.52 Å, all of the Cu–Cu pairs at 3.85 Å, all of the Ni–Ni pairs at 3.85 Å and none of the bridged Cu–Cu pairs at 3.88 Å", "energy_meV_per_magnetic_atom": -3.4}, {"order": "parallel spins (0.6 μB on only 2/3 of the Cu)", "energy_meV_per_magnetic_atom": 0}]}, "structure": {"cell": {"a": 7.714, "b": 7.744, "c": 25.211, "beta": 94.39}, "sites": [["Ba", "4b", 0, 0.25, 0], ["Ba", "4b", 0.0426, 0.25, 0.17], ["Ba", "4b", 0.1157, 0.2501, 0.4625], ["Ba", "4b", 0.427, 0.2498, 0.7082], ["Y", "4b", 0.0789, 0.25, 0.3155], ["Y", "4b", 0.4634, 0.25, 0.8539], ["Cu", "2a", 0.1555, 0, 0.6237], ["Cu", "2a", 0.1968, 0, 0.7875], ["Cu", "2a", 0.2301, 0, 0.9205], ["Cu", "2a", 0.2713, 0, 0.0851], ["Cu", "2a", 0.3125, 0, 0.2498], ["Cu", "2a", 0.3859, 0, 0.5435], ["Cu", "2a", 0.6564, 0, 0.6237], ["Cu", "2a", 0.6969, 0, 0.7876], ["Cu", "2a", 0.7301, 0, 0.9204], ["Cu", "2a", 0.7713, 0, 0.0851], ["Cu", "2a", 0.8125, 0, 0.2498], ["Cu", "2a", 0.8855, 0, 0.5423], ["Ni", "2a", 0.3478, 0, 0.3908], ["Ni", "2a", 0.8465, 0, 0.3857], ["O", "2a", 0.0652, 0, 0.2599], ["O", "2a", 0.0882, 0, 0.3726], ["O", "2a", 0.1372, 0, 0.5493], ["O", "2a", 0.1731, 0, 0.6961], ["O", "2a", 0.2529, 0, 0.0117], ["O", "2a", 0.2897, 0, 0.1585], ["O", "2a", 0.3671, 0, 0.4685], ["O", "2a", 0.4044, 0, 0.6193], ["O", "2a", 0.4492, 0, 0.7975], ["O", "2a", 0.4777, 0, 0.9106], ["O", "2a", 0.5649, 0, 0.2599], ["O", "2a", 0.5982, 0, 0.3726], ["O", "2a", 0.6375, 0, 0.5493], ["O", "2a", 0.6746, 0, 0.6961], ["O", "2a", 0.7529, 0, 0.0118], ["O", "2a", 0.7897, 0, 0.1585], ["O", "2a", 0.8668, 0, 0.4667], ["O", "2a", 0.9051, 0, 0.6184], ["O", "2a", 0.9495, 0, 0.7976], ["O", "2a", 0.9776, 0, 0.9106], ["O", "4b", 0.199, 0.2502, 0.796], ["O", "4b", 0.2273, 0.2501, 0.9092], ["O", "4b", 0.2713, 0.25, 0.0852], ["O", "4b", 0.3154, 0.2498, 0.2612], ["O", "4b", 0.3436, 0.2557, 0.374]], "relaxed_in": "r²SCAN+U (U = 3 eV on Cu and 2.4 eV on Ni)", "starting_structure": "a calculated one from the Materials Project"}, "ground_state": {"method": "r²SCAN+U", "program": "dft", "energy_above_hull_meV_per_atom": 19}, "notes_on_the_results": {"notes": ["Another order lies about as low in the rougher runs, and the net moment is small, so the kind of order isn't decided.", "By their coarse meshes of k-points, the list's energies can be several meV off.", "The polarisation is averaged over about 0.1 eV, and is negative since it favours the minority spin.", "The crystal's relaxation began in space group Amm2 with 28 atoms in the primitive cell, and didn't keep that symmetry.", "Spins are parallel out to 2.79 Å, and opposed in all of the Cu12–Cu7 pairs at 2.81 Å and in all of the Cu1–Cu12 pairs at 2.81 Å. The pairs that O bridges at over 140° are Cu–O–Ni at 3.84 Å (180°) and 3.93 Å (180°), all opposed; Ni–O–Ni at 3.86 Å (157°) and 3.87 Å (159°), all opposed; and Cu–O–Cu at 3.86 Å (163 to 174°) and 4.12 Å (180°), 5/6 opposed.", "This is the lowest state found from 20 collinear starts. The list's distances and energies, per magnetic atom, are from rougher runs with fewer k-points, on the structure to which parallel spins first relaxed. The order that ends lowest has half of Cu–Cu at 2.80 Å, none at 3.45 Å, all of Cu–Ni at 3.52 Å, 4/5 of Cu–Cu at 3.85 Å, all of Ni–Ni at 3.85 Å and all of bridged Cu–Cu at 3.88 Å opposed. With the two compared states relaxed and with the full k-points, this state lies 44 meV per magnetic atom below the state that parallel spins led to. The order that is lowest in the list ends 6.5 meV per magnetic atom above this one. The list leaves out further states, from −1.3 up. The atoms that count as magnetic here are 5/6 of the Cu and all of the Ni.", "The electrons with a U may settle in several states, and this is the lowest that a search found in this cell. The orbitals with a U have less symmetry than the starting structure, and the atoms were free to follow.", "The crystal comes out as a metal with its U, which suits insulators: a U favours moments, and an order of charges or orbitals that would open a gap can be missed."]}}